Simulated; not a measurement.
{"material": "amorphous Hf₇₃Al₂₇ oxide", "family": "amorphous high-κ oxides", "design": {"base": "Hf", "second": "Al", "second_percent": 27, "third": null, "third_percent": 0, "fourth": null, "fourth_percent": 0, "nitrogen": 0}, "nominal_atomic_percent": {"Al": 9.42, "Hf": 25.48, "O": 65.1}, "method": "One cell of this glass, which learned potentials quenched from the melt and DFT then relaxed. One cell's values scatter about the glass's. Springs kept the hot anions from pairing. So fast a quench leaves more disorder than a real glass has, and the composition may really crystallise or unmix. VASP then calculated the cells in r²SCAN+rVV10 at one k-point, without spin. A cell counts as relaxed if no force is over 0.15 eV/Å. A learned potential proposes how the ions follow a strain or a field, and directions in which it slides are pinned. That can leave one cell's modulus a fifth too high. The moduli are Voigt's averages, an upper bound. Neighbours are counted within 1.32 times the cation's usual distance to its three nearest anions, and their means are over the cations. The mean bond length averages each kind of bond's median. The formation energy is from the elements' crystals and molecules, whose runs had their own cutoff and k-meshes, with no correction. The electrons' responses are plain r²SCAN's. The spectrum is of independent electrons on a finer mesh, with the empty bands raised by HSE06's shift. Tauc's line is fitted where α is 30,000 to 200,000 per cm, and no gap is given where it ends well below the cells' lowest transitions. The index is at 633 nm, from ε∞ in a finite field, with that spectrum's dispersion.", "check_against_measurements": {"summary": "Against measurements on dense films and bulk glasses of oxides and oxynitrides, this method's mean error, and its root-mean-square error in a change, were: density 1% low and 5% (45 cases); Young's modulus 18% low and 21% (29 cases); index 1% high and 3% (34 cases); dielectric constant κ 3% low and 37% (76 cases); Tauc gap 13% low and 23% (31 cases, and 1 with no value). Over amorphous materials of all sorts, they were 1% high and 2% for 50 bond lengths, and 1% high and 13% for 53 coordination numbers. No formation energy or thermal conductivity was compared.", "properties": {"density": {"bar": "met", "least_change_taken_as_resolved": "12%"}, "Young's modulus": {"bar": "missed, with an error in a change of 21% (23% among films), against a bar of 11% and 64% for predicting no change", "least_change_taken_as_resolved": "26%"}, "refractive index": {"bar": "missed, with an error in a change of 4.1% among films, against a bar of 3.5% and 19% for predicting no change", "least_change_taken_as_resolved": "7%"}, "dielectric constant κ": {"bar": "missed, with an error in a change of 37% (45% among films), against a bar of 15% and 90% for predicting no change", "least_change_taken_as_resolved": "57%"}, "Tauc gap": {"bar": "missed, with an error in a change of 23%, against a bar of 9% and 39% for predicting no change", "least_change_taken_as_resolved": "26%"}, "mean bond length": {"bar": "missed, with an error in a change of 2.7% among films, against a bar of 2% and 22% for predicting no change", "least_change_taken_as_resolved": "4%"}, "mean coordination number": {"bar": "missed, with an error in a change of 13% (15% among films), against a bar of 10% and 69% for predicting no change", "least_change_taken_as_resolved": "17%"}}}, "atoms_in_the_cell": {"Al": 10, "Hf": 25, "O": 65}, "density_g_per_cm3": 7.864, "youngs_modulus_gpa": 167.2, "mean_coordination": 5.829, "mean_bond_length_angstrom": 2.033, "formation_energy_ev_per_atom": -3.607, "bulk_modulus_gpa": 132.216, "shear_modulus_gpa": 64.845, "failures": [], "structure_from_the_learned_potential": {"cubic_cell_side_angstrom": 10.707, "positions_angstrom": {"Al": [[6.251, 0.691, 6.232], [4.964, 4.469, 0.062], [5.873, 8.573, 2.546], [8.724, 8.733, 1.797], [8.548, 9.631, 4.82], [8.507, 3.521, 1.537], [6.239, 8.408, 5.768], [0.299, 6.743, 1.088], [3.103, 8.463, 1.673], [0.737, 3.982, 2.699]], "Hf": [[9.936, 9.289, 9.828], [5.958, 5.776, 8.314], [5.9, 2.879, 3.266], [7.778, 6.093, 3.763], [7.779, 3.285, 6.027], [0.254, 1.587, 5.027], [9.919, 4.597, 9.244], [2.838, 10.104, 9.477], [2.51, 6.801, 9.486], [8.562, 6.748, 6.972], [3.01, 3.108, 5.604], [2.936, 6.954, 6.289], [0.559, 8.991, 6.799], [9.252, 0.854, 2.547], [3.782, 9.888, 4.92], [4.688, 2.112, 8.679], [0.769, 7.51, 3.944], [7.987, 1.941, 9.218], [2.473, 1.038, 2.56], [7.779, 6.408, 0.295], [5.052, 0.616, 0.661], [4.331, 5.757, 3.203], [0.292, 4.79, 5.69], [0.587, 1.494, 8.279], [2.045, 3.828, 0.008]], "O": [[10.197, 8.889, 4.978], [9.054, 3.031, 7.917], [9.686, 10.18, 1.053], [1.126, 2.687, 6.7], [5.883, 9.752, 1.278], [4.259, 3.061, 7.055], [1.267, 3.294, 4.277], [5.684, 3.922, 9.16], [6.652, 7.471, 7.309], [3.419, 5.402, 10.706], [1.103, 5.104, 1.343], [0.258, 0.279, 6.569], [7.066, 4.939, 6.813], [7.819, 7.849, 5.051], [5.587, 9.249, 4.139], [3.147, 9.786, 2.88], [9.352, 0.528, 9.179], [3.886, 2.879, 10.465], [9.631, 8.357, 7.881], [2.908, 0.252, 0.601], [8.532, 3.435, 10.491], [1.626, 7.642, 2.074], [5.28, 4.348, 1.837], [0.459, 2.916, 9.74], [9.661, 3.173, 5.354], [3.952, 6.27, 8.056], [2.354, 4.941, 6.155], [2.872, 6.654, 4.224], [9.728, 5.829, 0.143], [9.891, 7.494, 2.403], [7.251, 9.99, 6.061], [8.061, 5.954, 8.95], [8.193, 9.829, 3.063], [4.591, 0.283, 6.359], [8.404, 8.295, 0.03], [0.869, 10.154, 8.861], [9.14, 0.741, 4.585], [2.231, 8.224, 7.94], [3.237, 8.399, 10.588], [9.114, 5.781, 5.241], [2.667, 1.133, 4.644], [0.609, 7.844, 10.347], [7.29, 7.549, 2.172], [4.684, 0.063, 9.323], [4.509, 7.488, 2.116], [10.089, 5.397, 7.452], [5.828, 6.355, 4.219], [5.914, 6.057, 10.39], [0.527, 0.74, 3.098], [7.271, 4.134, 4.181], [4.469, 8.246, 6.062], [0.403, 5.523, 3.752], [6.494, 1.929, 5.005], [4.579, 1.514, 2.447], [1.236, 5.269, 9.345], [0.818, 6.942, 6.013], [2.567, 1.336, 8.636], [7.976, 5.132, 1.919], [2.067, 8.91, 5.321], [6.725, 1.789, 7.568], [4.253, 3.848, 4.173], [1.933, 2.825, 1.778], [9.968, 2.98, 2.313], [6.329, 1.659, 10.298], [7.551, 2.111, 2.145]]}}, "structure_relaxed_by_dft": {"cubic_cell_side_angstrom": 10.682, "positions_angstrom": {"Al": [[6.221, 0.689, 6.22], [4.958, 4.458, 0.056], [5.859, 8.549, 2.54], [8.695, 8.714, 1.79], [8.516, 9.612, 4.817], [8.488, 3.51, 1.535], [6.216, 8.382, 5.764], [0.294, 6.726, 1.094], [3.097, 8.435, 1.668], [0.743, 3.975, 2.691]], "Hf": [[9.908, 9.264, 9.805], [5.947, 5.751, 8.285], [5.879, 2.87, 3.261], [7.765, 6.074, 3.754], [7.77, 3.258, 6.007], [0.257, 1.584, 5.001], [9.896, 4.594, 9.223], [2.834, 10.069, 9.421], [2.508, 6.783, 9.475], [8.544, 6.726, 6.953], [3.012, 3.085, 5.6], [2.925, 6.935, 6.283], [0.554, 8.981, 6.796], [9.219, 0.85, 2.537], [3.762, 9.868, 4.905], [4.679, 2.103, 8.643], [0.761, 7.498, 3.945], [7.967, 1.939, 9.192], [2.465, 1.028, 2.532], [7.752, 6.392, 0.295], [5.032, 0.614, 0.649], [4.305, 5.737, 3.19], [0.303, 4.777, 5.679], [0.569, 1.499, 8.256], [2.044, 3.81, 0.001]], "O": [[10.159, 8.872, 4.988], [9.061, 3.008, 7.889], [9.668, 10.153, 1.053], [1.13, 2.693, 6.679], [5.872, 9.729, 1.276], [4.287, 3.1, 7.034], [1.279, 3.29, 4.265], [5.702, 3.895, 9.148], [6.626, 7.445, 7.298], [3.411, 5.39, 0.007], [1.1, 5.09, 1.331], [0.26, 0.292, 6.551], [7.077, 4.917, 6.793], [7.791, 7.826, 5.043], [5.57, 9.228, 4.132], [3.141, 9.754, 2.872], [9.327, 0.525, 9.16], [3.884, 2.864, 10.436], [9.603, 8.332, 7.868], [2.88, 0.251, 0.589], [8.52, 3.425, 10.466], [1.62, 7.617, 2.073], [5.27, 4.336, 1.829], [0.454, 2.902, 9.731], [9.647, 3.169, 5.332], [3.938, 6.247, 8.034], [2.362, 4.929, 6.128], [2.865, 6.656, 4.218], [9.701, 5.822, 0.148], [9.86, 7.478, 2.405], [7.224, 9.965, 6.06], [8.047, 5.93, 8.928], [8.166, 9.803, 3.061], [4.554, 0.308, 6.357], [8.373, 8.279, 0.025], [0.858, 10.137, 8.836], [9.107, 0.741, 4.577], [2.232, 8.219, 7.935], [3.224, 8.386, 10.566], [9.118, 5.783, 5.214], [2.651, 1.128, 4.629], [0.609, 7.824, 10.325], [7.272, 7.526, 2.171], [4.677, 0.057, 9.29], [4.502, 7.465, 2.106], [10.066, 5.381, 7.427], [5.807, 6.331, 4.207], [5.888, 6.046, 10.352], [0.52, 0.744, 3.078], [7.263, 4.117, 4.177], [4.449, 8.237, 6.057], [0.417, 5.508, 3.735], [6.469, 1.911, 4.983], [4.559, 1.507, 2.442], [1.229, 5.255, 9.319], [0.819, 6.929, 6.013], [2.562, 1.335, 8.599], [7.953, 5.116, 1.913], [2.047, 8.902, 5.316], [6.708, 1.784, 7.544], [4.243, 3.842, 4.164], [1.942, 2.829, 1.777], [9.944, 2.974, 2.32], [6.319, 1.645, 10.271], [7.525, 2.106, 2.134]]}}, "run_times": ["melt and quench on the learned potential PET-MAD-S 1.6, 6 runs (98 to 103 atoms): 4,710 to 4,910 s each on 4 vCPUs (AMD EPYC).", "r²SCAN+rVV10 relaxation in VASP, 6 runs (98 to 103 atoms): 224 to 498 s each on 16 vCPUs (AMD EPYC, Intel Xeon).", "r²SCAN response to a field in VASP, 4 runs (98 to 103 atoms): 670 to 1,364 s each on 16 vCPUs (AMD EPYC, Intel Xeon).", "r²SCAN+rVV10 force constants in VASP, 4 runs (98 to 103 atoms): 366 to 830 s each on 16 vCPUs (AMD EPYC).", "r²SCAN+rVV10 elastic constants in VASP, 6 runs (98 to 103 atoms): 756 to 1,774 s each on 16 vCPUs (AMD EPYC, Intel Xeon).", "HSE06 levels in VASP, 4 runs (98 to 103 atoms): 146 to 325 s each on 16 vCPUs (AMD EPYC, Intel Xeon).", "r²SCAN optical spectrum in VASP, 4 runs (98 to 103 atoms): 541 to 836 s each on 16 vCPUs (AMD EPYC, Intel Xeon)."]}